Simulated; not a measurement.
{"formula": "LaAg2In2", "space_group": "I4/mmm", "property": "plasma frequency and Fermi velocity", "method": {"name": "r²SCAN", "program": "The DFT code and BoltzTraP2 26.3.1", "known_error": "In our tests on 28 metals, its plasma frequencies missed the measured ones by 13% in the median and were mostly too high, most of all in the magnets Fe and FeSn, at 1.7 and 2.6 times the measured."}, "notes": ["BoltzTraP2 interpolated the bands from 399 irreducible k-points. The sums over the Fermi surface are at 300 K, without spin–orbit coupling. The plasma frequency is Drude's, unscreened. All electrons are taken to have one mean free path λ, which isn't calculated. Correlations that make electrons heavier are left out."], "structure": {"cell": {"a": 4.713, "c": 11.126}, "sites": [["La", "2a", 0, 0, 0], ["Ag", "4d", 0, 0.5, 0.25], ["In", "4e", 0, 0, 0.3765]], "relaxed_in": "r²SCAN", "starting_structure": "a calculated one from the Alexandria database"}, "values": {"plasma_frequency_eV": 5.1, "rms_fermi_velocity_1e5_m_per_s": 6.76, "resistivity_times_mean_free_path_1e-16_ohm_m2": 13.9, "lowest_plasma_frequency_eV": 4.76, "highest_plasma_frequency_eV": 5.72, "resistivity_times_mean_free_path_along_best_axis_1e-16_ohm_m2": 11.5, "resistivity_times_mean_free_path_along_worst_axis_1e-16_ohm_m2": 15.5}, "ground_state": {"method": "r²SCAN", "program": "dft", "energy_above_hull_meV_per_atom": 39, "magnetic_order": "none"}, "notes_on_the_results": {"notes": ["The plasma frequency is 4.76 eV in the ab plane and 5.72 along c, with a root mean square of 5.10. On their own k-mesh, these sums have 0.54 states per eV and atom at the Fermi level.", "The resistivity times λ is 15.5 × 10⁻¹⁶ Ω m² in the ab plane and 11.5 along c, with a harmonic mean of 13.9."]}, "run_times": {"this_property": ["r²SCAN single point with band energies, 4 runs (5 atoms, 400 k-points): from 10 s (bands at 66 k-points) to 19 s (bands at 320 k-points) on 4 vCPUs (AMD EPYC), summing to 58 s.", "r²SCAN single point with band energies (5 atoms, 400 k-points, bands at 399 k-points): 6 s on 16 vCPUs (AMD EPYC).", "BoltzTraP2, band interpolation and Boltzmann transport, 3 runs (5 atoms, 5 bands): from 10 s (66 irreducible k-points) to 12 s (399 irreducible k-points) on 4 vCPUs (AMD EPYC), summing to 33 s.", "Together these used 7.7 vCPU-minutes."]}}